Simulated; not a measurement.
{"formula": "SrCuAu4Ga2", "space_group": "R-3m", "property": "orbital make-up of the electronic states", "method": {"name": "r²SCAN, with Löwdin's projections of the states", "program": "our DFT code", "known_error": "In our tests on 61 crystals, our DFT code and VASP agreed within 0.05 eV on a centre and 1 point on a share nine times in ten, but another choice of orbitals often changes a share by 10 to 60% of itself, and typically moves a centre by 0.1 eV, or by 0.3 for an early metal's d and 0.7 for a metal's p."}, "notes": ["Our DFT code projects the states on free atoms' orbitals, made orthogonal by Löwdin's method, and our own script averages over energy, so counts and shares are approximate.", "A shell's centre is the mean energy of the middle 80% of its filled states, over all its element's atoms, and its marks are the means around their 10% and 90% points. Its count includes its share of the bonds, so a formally empty shell has one too.", "Energies are from the Fermi level, and states are counted down to −12 eV, or −17 for Ga 4s and Ga 4p. A shell may have gaps between its marks, so its centre is a mean and needn't be a level. Weight in a distant band can pull a mark far out, and the centre too.", "Densities of states are of both spins, and are converged to about 5%, except beside narrow peaks and in dips. Those at the Fermi level are averaged over about 0.1 eV, so beside a steep edge they take in its tail.", "The rest of the states lies in shells that aren't named, such as most elements' outer s, or in no orbital, as between the atoms. Most metals' empty p shells aren't projected on, so their neighbours' counts and shares take in part of that weight.", "The empty d shell of Sr is projected on for the shares, and not for the counts.", "The d shell of Sr is wide enough to take in part of the neighbours' states, so its weight at the Fermi level can be too high.", "These states are calculated without spin–orbit coupling, which would split Au 5d."], "structure": {"cell": {"a": 4.405, "c": 27.949}, "sites": [["Sr", "3a", 0, 0, 0], ["Cu", "3b", 0, 0, 0.5], ["Au", "6c", 0, 0, 0.1391], ["Au", "6c", 0, 0, 0.4064], ["Ga", "6c", 0, 0, 0.2413]], "relaxed_in": "r²SCAN", "starting_structure": "a calculated one from the Alexandria database"}, "values": {"filled_shells": {"Cu 3d": {"electrons_per_atom": 9.8, "centre_eV": -2.55, "lower_mark_eV": -4.8, "upper_mark_eV": -1.8}, "Au 5d": {"electrons_per_atom": 9.7, "centre_eV": -4.88, "lower_mark_eV": -6.3, "upper_mark_eV": -3.1}, "Ga 4s": {"electrons_per_atom": 1.5, "centre_eV": -6.44, "lower_mark_eV": -9.1, "upper_mark_eV": -1.2}, "Ga 4p": {"electrons_per_atom": 2.6, "centre_eV": -3.48, "lower_mark_eV": -6.9, "upper_mark_eV": -0.4}}, "states_at_the_fermi_level_per_eV_per_atom": 0.34, "mean_states_per_eV_per_atom_in_ranges_from_the_fermi_level": {"−1.5 to 0 eV": 0.37, "−0.3 to 0 eV": 0.36, "0 to 0.3 eV": 0.35, "0 to 1.5 eV": 0.31}, "shares_at_the_fermi_level_percent": {"Ga 4p": 36, "Au 5d": 14, "Sr 4d": 14, "Ga 4s": 8, "Cu 3d": 4, "the rest": 24}, "states_at_the_fermi_level_per_eV_per_atom_of_its_element": {"Sr 4d": 0.38, "Cu 3d": 0.097, "Au 5d": 0.096, "Ga 4s": 0.11, "Ga 4p": 0.5}}, "ground_state": {"method": "r²SCAN", "program": "our DFT code", "energy_above_hull_meV_per_atom": 94, "magnetic_order": "none"}, "notes_on_the_results": {"notes": ["Within 1.5 eV of the Fermi level the density of states, per eV and atom and averaged over about 0.1 eV, is highest (0.44) at the lower end of that range. Within 1.5 eV of the Fermi level it is lowest (0.25) at +0.85 eV."]}, "run_times": {"this_property": ["Our DFT code, r²SCAN single point with density of states, 2 runs (8 atoms, 9×9×9 k-mesh, 17×17×17 k-mesh for the density of states): 30 to 37 s each on 16 vCPUs (AMD EPYC).", "Of these, the runs added for the analysis of the shells (methods run: r²SCAN) used 8.0 vCPU-minutes.", "Of these, the runs added for the analysis of the Fermi level (methods run: r²SCAN) used 9.9 vCPU-minutes.", "A calculation may also rest on runs that weren't added for it."]}}